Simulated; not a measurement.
{"formula": "NbPOCl8", "space_group": "Pnma", "property": "spin–orbit splittings at the band edges", "method": {"name": "r²SCAN with spin–orbit coupling", "program": "dft", "known_error": "In our tests on 11 semiconductors with no atom heavier than tellurium, r²SCAN's split-off energies were typically 5% under the measured ones (in Carrier and Wei, arXiv:cond-mat/0403409), while its gaps are usually too narrow, and its spin splittings have had only one test against measurement (Sakano et al., arXiv:1205.3005)."}, "notes": ["The bands, and so the gap, were made self-consistent with spin–orbit coupling, with no atom moved.", "The crystal has an inversion, which with time reversal keeps every level twofold, so no band's spins are split.", "Coordinates of k are in the reciprocal axes of the conventional cell.", "The remaining notes are on the crystal's structure and ground state.", "In a crystal of molecules, the gap in r²SCAN+rVV10 was typically 35 to 45% narrower than by G₀W₀ in our tests."], "values": {"r²SCAN_gap_without_the_coupling_eV": 2.75, "r²SCAN_gap_with_the_coupling_eV": 2.73, "valence_top_at": "Γ", "conduction_bottom_at": "near k = (0, 0.42, 0.08)", "valence_spin_splitting_meV": 0, "valence_spin_splitting_coefficient_α_eV_Å": 0, "conduction_spin_splitting_meV": 0, "conduction_spin_splitting_coefficient_α_eV_Å": 0}, "structure": {"cell": {"a": 16.064, "b": 8.018, "c": 8.75}, "sites": [["Nb", "4c", 0.1447, 0.25, 0.0899], ["P", "4c", 0.0758, 0.25, 0.7114], ["O", "4c", 0.0714, 0.25, 0.8807], ["Cl", "4c", 0.019, 0.25, 0.2227], ["Cl", "4c", 0.228, 0.25, 0.3005], ["Cl", "4c", 0.2619, 0.25, 0.9216], ["Cl", "4c", 0.4629, 0.25, 0.8753], ["Cl", "8d", 0.1339, 0.0536, 0.628], ["Cl", "8d", 0.1365, 0.5382, 0.0619]], "relaxed_in": "r²SCAN+rVV10", "starting_structure": "a calculated one from the Materials Project"}, "ground_state": {"method": "r²SCAN+rVV10", "program": "dft", "energy_above_hull_meV_per_atom": 0, "magnetic_order": "none"}, "notes_on_the_results": {"notes": ["Without the coupling, neither edge is a threefold level that lies clear of the other bands, so no split-off energy is given."]}, "run_times": {"this_property": ["r²SCAN single point (44 atoms, 8 k-points): 31 s on 4 vCPUs (Intel Xeon).", "r²SCAN single point (44 atoms, 48 k-points): 27 s on 16 vCPUs (Intel Xeon).", "r²SCAN single point with band energies, 3 runs (44 atoms, 8 k-points): from 14 s (bands at 7 k-points) to 34 s (bands at 19 k-points) on 16 vCPUs (Intel Xeon), summing to 74 s.", "r²SCAN+SOC single point with band energies (44 atoms, 8 k-points, with a search for the band edges over many further k-points): 58 s on 16 vCPUs (Intel Xeon).", "Together these used 44 vCPU-minutes."]}}